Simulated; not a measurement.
{"formula": "Zr8Pd3Zn", "space_group": "P4/mmm", "property": "orbital make-up of the electronic states", "method": {"name": "r²SCAN, with Löwdin's projections of the states", "program": "our DFT code", "known_error": "In our tests on 61 crystals, our DFT code and VASP agreed within 0.05 eV on a centre and 1 point on a share nine times in ten, but another choice of orbitals often changes a share by 10 to 60% of itself, and typically moves a centre by 0.1 eV, or by 0.3 for an early metal's d and 0.7 for a metal's p."}, "notes": ["Our DFT code projects the states on free atoms' orbitals, made orthogonal by Löwdin's method, and our own script averages over energy, so counts and shares are approximate.", "A shell's centre is the mean energy of the middle 80% of its filled states, over all its element's atoms, and its marks are the means around their 10% and 90% points. Its count includes its share of the bonds, so a formally empty shell has one too.", "In our tests against measurement (in arXiv:1505.05245 and arXiv:2007.11150), r²SCAN put the d states of Zn and Cd 1.6 to 3.2 eV too high.", "Energies are from the Fermi level, and states are counted down to −12 eV, or −17 for Zr 4d and Zn 3d. A shell may have gaps between its marks, so its centre is a mean and needn't be a level. Weight in a distant band can pull a mark far out, and the centre too.", "Densities of states are of both spins, and are converged to about 5%, except beside narrow peaks and in dips. Those at the Fermi level are averaged over about 0.1 eV, so beside a steep edge they take in its tail.", "The rest of the states lies in shells that aren't named, such as most elements' outer s, or in no orbital, as between the atoms. Most metals' empty p shells aren't projected on, so their neighbours' counts and shares take in part of that weight."], "values": {"filled_shells": {"Zr 4d": {"electrons_per_atom": 3.1, "centre_eV": -1.69, "lower_mark_eV": -4.2, "upper_mark_eV": -0.4}, "Pd 4d": {"electrons_per_atom": 9.2, "centre_eV": -3.83, "lower_mark_eV": -4.6, "upper_mark_eV": -2.3}, "Zn 3d": {"electrons_per_atom": 9.9, "centre_eV": -7.34, "lower_mark_eV": -7.5, "upper_mark_eV": -7.2}}, "states_at_the_fermi_level_per_eV_per_atom": 0.59, "mean_states_per_eV_per_atom_in_ranges_from_the_fermi_level": {"−1.5 to 0 eV": 1.01, "−0.3 to 0 eV": 0.59, "0 to 0.3 eV": 0.72, "0 to 1.5 eV": 1.02}, "shares_at_the_fermi_level_percent": {"Zr 4d": 71, "Pd 4d": 9, "the rest": 19}, "states_at_the_fermi_level_per_eV_per_atom_of_its_element": {"Zr 4d": 0.63, "Pd 4d": 0.22, "Zn 3d": 0.011}}, "structure": {"cell": {"a": 3.325, "c": 21.784}, "sites": [["Zr", "2g", 0, 0, 0.171], ["Zr", "2g", 0, 0, 0.3276], ["Zr", "2h", 0.5, 0.5, 0.0781], ["Zr", "2h", 0.5, 0.5, 0.4215], ["Pd", "1a", 0, 0, 0], ["Pd", "2h", 0.5, 0.5, 0.2492], ["Zn", "1b", 0, 0, 0.5]], "relaxed_in": "r²SCAN", "starting_structure": "a guess, made by putting other elements into another crystal's structure, and relaxing or resizing it with learned potentials"}, "ground_state": {"method": "r²SCAN", "program": "our DFT code", "energy_above_hull_meV_per_atom": 0, "magnetic_order": "none"}, "notes_on_the_results": {"notes": ["Within 1.5 eV of the Fermi level the density of states, per eV and atom and averaged over about 0.1 eV, is highest (1.79) at −0.90 eV. It stays above half of that from −1.28 to −0.63 eV. Within 1.5 eV of the Fermi level it is lowest (0.49) at +0.50 eV."]}, "run_times": {"this_property": ["Our DFT code, r²SCAN single point with density of states (12 atoms, 363 k-points, 1,200-point k-mesh for the density of states): 29 s on 16 vCPUs (AMD EPYC)."]}}